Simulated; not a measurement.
{"formula": "Ni3IrGa", "space_group": "P2_1/c", "property": "Mössbauer parameters", "of": {"nucleus": "193Ir"}, "method": {"name": "r²SCAN", "program": "dft", "known_error": "These runs use the DFT code's usual PAW data, as the ground state did."}, "notes": ["The hyperfine field rests on the calculated magnetic order, leaves out its orbital and dipolar parts, which can be as large, and isn't given as a value. It has hardly been tested at this nucleus, and may be several times off.", "Spin–orbit coupling is left out, which can move the gradients at and beside Ir. In our tests it moved some heavy elements' by next to nothing, and Bi's in Bi₂Se₃ by over half.", "The gradients are those of the magnetic state, whose order, uneven filling of the orbitals or slight distortion can give a site a gradient or an asymmetry that the structure's symmetry forbids.", "The remaining notes are on the crystal's structure and ground state.", "r²SCAN can give a metal moments that are too large, or that the real one lacks, and can choose the wrong order."], "values": {"sites": {"Ir": {"isomer_shift_mm_per_s": 0.58, "quadrupole_splitting_mm_per_s": 1.17, "Vzz_1e21_V_per_m2": 7.03, "asymmetry": 0.71, "Vzz_axis": "at 75° to its shortest bond (to Ni)", "contact_hyperfine_field_T": null}}}, "structure": {"cell": {"a": 6.268, "b": 5.13, "c": 8.516, "beta": 119.22}, "sites": [["Ni", "4e", -0.0011, 0.1236, 0.2497], ["Ni", "4e", 0.1976, 0.6188, 0.0444], ["Ni", "4e", 0.3978, 0.1307, 0.851], ["Ir", "4e", 0.1987, 0.1254, 0.0487], ["Ga", "4e", 0.3883, 0.6384, 0.8417]], "relaxed_in": "r²SCAN", "starting_structure": "a calculated one from the Alexandria database"}, "ground_state": {"method": "r²SCAN", "program": "dft", "energy_above_hull_meV_per_atom": 56, "magnetic_order": "ferromagnetic"}, "notes_on_the_results": {"notes": ["The parameters are for atoms at rest. Velocities are for the γ ray of 73 keV. The splitting has the sign of eQVzz, for the ground level's tabulated quadrupole moment Q of +751 mb (Stone, IAEA, INDC(NDS)-0833, 2021).", "At Ir the calculation gives a contact hyperfine field of −36.1 T, counted as positive along the crystal's net spin moment.", "By Löwdin's projections in the DFT code, Ir's d orbitals hold 8.05 electrons, and dxy + dx²−y² − (dxz + dyz)/2 − dz² is +0.16, with z along the axis of Vzz. These counts move charge from anions to cations, so they compare only between sites with like neighbours, and to about 0.03 electron. A positive imbalance makes Vzz more positive, but uneven p orbitals, which aren't counted, often outweigh it.", "The isomer shift is against Ir metal, from the density at the nucleus by a straight line that is fitted to the measured shifts of 7 sites. So few sites make the known error itself unsure, and five of them are complex ions, which we calculated in salts of our own choice."]}, "run_times": {"this_property": ["r²SCAN single point with electric field gradients (20 atoms, 840 k-points, spin-polarised): 7.0 min on 16 vCPUs (Intel Xeon).", "r²SCAN single point with electric field gradients on a coarser k-mesh as a check (20 atoms, 360 k-points, spin-polarised): 3.0 min on 16 vCPUs (Intel Xeon).", "r²SCAN single point (20 atoms, 360 k-points, spin-polarised): 1.9 min on 16 vCPUs (AMD EPYC).", "Together these used 3.2 vCPU-hours."]}}